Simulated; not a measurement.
{"formula": "SrTeSe2", "space_group": "Pmn2_1", "property": "spin–orbit splittings at the band edges", "method": {"name": "r²SCAN with spin–orbit coupling", "program": "dft", "known_error": "In our tests on 11 semiconductors with no atom heavier than tellurium, r²SCAN's split-off energies were typically 5% under the measured ones (in Carrier and Wei, arXiv:cond-mat/0403409), while its gaps are usually too narrow, and its spin splittings have had only one test against measurement (Sakano et al., arXiv:1205.3005)."}, "notes": ["The bands, and so the gap, were made self-consistent with spin–orbit coupling, with no atom moved.", "Coordinates of k are in the reciprocal axes of the conventional cell.", "The remaining notes are on the crystal's structure and ground state.", "Without spin–orbit coupling, a narrow gap in r²SCAN+rVV10 of a compound of Sb, Te, Hg or Tl can be too wide as well as too narrow."], "values": {"r²SCAN_gap_without_the_coupling_eV": 0.96, "r²SCAN_gap_with_the_coupling_eV": 0.86, "valence_top_at": "near k = (0, 0.25, 0.29)", "conduction_bottom_at": "near k = (0.06, 0, 0)", "valence_spin_splitting_meV": 52, "conduction_spin_splitting_meV": 120, "conduction_spin_splitting_coefficient_α_eV_Å": 1.3}, "structure": {"cell": {"a": 7.893, "b": 4.602, "c": 6.924}, "sites": [["Sr", "2a", 0, 0.2269, 0], ["Te", "2a", 0, 0.5835, 0.4159], ["Se", "4b", 0.2365, 0.7428, 0.1664]], "relaxed_in": "r²SCAN+rVV10", "starting_structure": "a calculated one from the Alexandria database"}, "ground_state": {"method": "r²SCAN+rVV10", "program": "dft", "energy_above_hull_meV_per_atom": 71, "magnetic_order": "none"}, "notes_on_the_results": {"notes": ["Without the coupling, neither edge is a threefold level that lies clear of the other bands, so no split-off energy is given.", "Spins at the valence edge: the band's two branches lie 52 meV apart, with their spins along [1 0 0]. The edge is a valley away from the k-points at which time reversal makes them meet, so it has no linear coefficient.", "Spins at the conduction edge: the band's two branches lie 118 meV apart. The edge lies 0.050 Å⁻¹ from Γ, where time reversal makes them meet, and 32 meV lower than the band there. Near Γ they part by 2αk, with a linear coefficient α of 1.28 eV Å along [1 0 0], 0.31 along [0 1 0], and next to nothing at right angles to both. The spins keep mostly to one axis, along [0 1 0]. Their component along it makes up 99% of their squared length, with each direction of k weighted by its splitting squared. But the spin–orbit field that splits the branches keeps less to one axis than the spins do, since they follow it more fully along some axes than along others. The field's share, which is the largest α² over the sum of α² along α's three principal axes, is 94%, and counts as the overall share. Rashba's pattern makes up 62% of the spins' squared length, with the same weights."]}, "run_times": {"this_property": ["r²SCAN single point, 2 runs (8 atoms): 9 s (54 k-points) and 15 s (144 k-points) on 4 vCPUs (AMD EPYC).", "r²SCAN single point with band energies, 4 runs (8 atoms, 54 k-points): from 10 s (bands at 7 k-points) to 24 s (bands at 69 k-points) on 4 vCPUs, summing to 59 s.", "r²SCAN+SOC single point with band energies (8 atoms, 54 k-points, with a search for the band edges over many further k-points): 37 s on 16 vCPUs (AMD EPYC).", "Together these used 15 vCPU-minutes."]}}